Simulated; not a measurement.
{"formula": "HfO(SO4)", "space_group": "C2/c", "property": "relaxed structure and formation energy", "method": {"name": "r²SCAN", "program": "dft", "known_error": "On oxides and halides in our tests, it missed measured formation enthalpies by 0.07 eV per atom and volumes by 1% on average. Its competing phases and elements may have used any of our builds. Put on one zero, their energies agreed within 0.13 meV per atom in nine of ten, but about one magnetic run in fifty ended in another state."}, "notes": ["A learned potential took the relaxation's first steps, and DFT finished it. No distortion of lower symmetry was looked for, except any that an order of spins or orbitals brings, so the crystal may be unstable against one.", "The values with spin–orbit coupling rest on a further run, with no atom moved. All the others leave it out.", "The hull is built from a list of measured and predicted phases of these elements, in the same method. Most of those were relaxed by a learned potential and then loosely by DFT, which in a few left the potential's cell as it was.", "In our tests the cohesive energies of 22 transition metals missed by 0.4 eV per atom on average, and a compound carries its elements' errors in proportion.", "A label such as Hf1 counts that element's sites, in the structure's order.", "The formation energy is relative to hcp Hf, orthorhombic S₈ and O₂ molecules.", "The gap in r²SCAN is typically 20 to 30% too narrow, by our tests."], "caution": "Some of these results are doubtful; see the notes after them.", "values": {"formation_energy_eV_per_atom": -2.412, "energy_above_hull_meV_per_atom": 18, "cohesive_energy_eV_per_atom": 5.77, "band_gap_eV": 5.16, "gap_is_direct": false, "least_direct_gap_eV": 5.17, "density_g_per_cm3": 5.11, "volume_Å3_per_atom": 13.5, "magnetic_order": "none", "formation_energy_with_spin_orbit_eV_per_atom": -2.41, "band_gap_with_spin_orbit_eV": 5.12, "least_direct_gap_with_spin_orbit_eV": 5.13, "dimensions_of_bonding": 3, "is_polar": false, "nearest_neighbours_Å": {"S–O": 1.45, "Hf–O": 1.91}, "neighbours": {"Hf1": "6 O (2 at 1.98, 2 at 2.11 and 2 at 2.13 Å) [HfO₆ octahedron]", "Hf2": "6 O (2 at 1.91, 2 at 2.14 and 2 at 2.25 Å, the nearest two 99° apart) [HfO₆ octahedron, uneven bonds, angles 80 to 99°]", "S": "4 O at 1.45 to 1.49 Å", "O1, O2, O4 and O5": "1 S at 1.45 to 1.49 Å and 1 Hf at 2.11 to 2.25 Å (S–O–Hf 140 to 146°)", "O3": "2 Hf at 1.91 and 1.98 Å (145° apart)"}, "shortest_distances_of_other_pairs_Å": {"Hf–Hf": 3.71}, "lowest_mixture_of_other_formulas": [{"formula": "Hf(SO4)2", "space_group": "Pnma", "share_of_atoms": 0.786, "formation_energy_eV_per_atom": -2.056, "structure_is_by_analogy": true}, {"formula": "HfO2", "space_group": "P2_1/c", "share_of_atoms": 0.214, "formation_energy_eV_per_atom": -3.802, "structure_is_from": "the Materials Project"}], "energy_above_that_mixture_meV_per_atom": 18}, "structure": {"cell": {"a": 5.334, "b": 14.388, "c": 9.853, "beta": 91.62}, "sites": [["Hf", "4c", 0.25, 0.25, 0], ["Hf", "4e", 0, 0.0835, 0.25], ["S", "8f", 0.2525, 0.1077, 0.5708], ["O", "8f", -0.0029, 0.3498, 0.416], ["O", "8f", 0.0627, 0.1817, 0.5902], ["O", "8f", 0.2129, 0.1692, 0.1609], ["O", "8f", 0.2199, 0.066, 0.4338], ["O", "8f", 0.2278, 0.0367, 0.6747]], "relaxed_in": "r²SCAN", "before_relaxation": {"source": "a guess, made by putting other elements into another crystal's structure, and relaxing or resizing it with learned potentials", "space_group": "C2/c", "cell": {"a": 5.352, "b": 14.4, "c": 9.894, "beta": 90.56}, "sites": [["Hf", "4c", 0.25, 0.25, 0], ["Hf", "4e", 0, 0.0824, 0.25], ["S", "8f", 0.2473, 0.1078, 0.5699], ["O", "8f", 0.007, 0.3471, 0.4176], ["O", "8f", 0.0513, 0.1792, 0.5914], ["O", "8f", 0.2138, 0.1684, 0.1602], ["O", "8f", 0.2175, 0.0667, 0.4331], ["O", "8f", 0.2281, 0.0364, 0.6733]]}}, "notes_on_the_results": {"notes": ["Through its 6 O, each Hf shares corners with 2 Hf (Hf–O–Hf 145°) and 4 S. Through its 4 O, S shares corners with 4 Hf.", "Another structure of this formula, one built by analogy with a form of TiSO₅, in space group Pnma, lies 10 meV per atom below the crystal. That structure has a formation energy of −2.422 eV per atom and 15.9 Å³ per atom, and is listed with 28 atoms in its primitive cell. On its own mesh of k-points, that structure's gap is 4.8 eV in r²SCAN.", "The relaxed crystal is itself among the listed phases, one built by analogy with a form of TiSO₅.", "No moments survive from a start with parallel spins.", "The band gap is indirect, from the zone-boundary point k = (0, 1, 0) to Γ. The least direct gap lies at Γ. Here k is in the reciprocal axes of the conventional cell."]}, "run_times": {"relaxation_and_ground_state": ["The learned potential PET-MAD, first guess at the structure, which DFT may not use (28 atoms): 17 s on 4 vCPUs (AMD EPYC).", "r²SCAN single point, 2 runs (28 atoms): 9 s (30 k-points, spin-polarised) and 12 s (108 k-points) on 16 vCPUs (AMD EPYC).", "r²SCAN single point (28 atoms, 16 k-points): 11 s on 4 vCPUs (AMD EPYC).", "r²SCAN relaxation (28 atoms, 30 k-points, 7 steps): 14 s on 16 vCPUs (AMD EPYC).", "r²SCAN single point with band energies, 2 runs (28 atoms, 30 k-points): 11 s (bands at 25 k-points) and 14 s (bands at 67 k-points) on 16 vCPUs (AMD EPYC).", "r²SCAN+SOC single point with band energies (28 atoms, 16 k-points, bands at 10 k-points): 18 s on 16 vCPUs (AMD EPYC).", "Together these used 23 vCPU-minutes."]}}